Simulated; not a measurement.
{"material": "amorphous Al₈₀Ca₂₀ oxynitride with 41% N", "nominal_atomic_percent": {"Al": 37.01, "Ca": 9.25, "N": 22.03, "O": 31.71}, "how_its_cells_were_made": "The learned potential PET-MAD-S 1.6 cooled 6 melts of about 98 atoms (starting temperature 3400 to 4100 K) at 75 to 89 K/ps, with its pressure corrected to DFT's, to 45% of their starting temperature, and then to 300 K in a few ps. VASP, in r²SCAN+rVV10 without spin, then relaxed each glass's atoms and volume at 0 K. Springs kept the hot anions from pairing. So fast a quench leaves more disorder than a real glass has, and the composition may really crystallise or unmix.", "cell": "Number 4 of 6. One cell's values scatter about the glass's.", "atoms_in_the_cell": {"Al": 35, "Ca": 9, "N": 21, "O": 30}, "structure": {"method": "A learned potential's quench, last relaxed in r²SCAN+rVV10 by our DFT code.", "cubic_cell_side_angstrom": 10.439, "positions_angstrom": {"Al": [[8.57, 7.52, 0.77], [1.59, 1.51, 9.49], [7.25, 7.41, 8.22], [6.21, 7.77, 4.61], [6.96, 4.71, 4.59], [1.97, 6.17, 5.6], [8.78, 0.95, 3.85], [9.59, 1.05, 6.87], [1.91, 5.15, 2.4], [8.04, 9.51, 6.3], [9.21, 5.74, 2.8], [10.15, 3.92, 4.46], [4.1, 8.91, 5.66], [5.85, 0.44, 3.54], [4.94, 1.22, 0.43], [2.58, 5.8, 8.64], [5.6, 10.29, 8.16], [4.54, 6.74, 7.42], [8.56, 4.61, 0.21], [4.68, 5.98, 9.9], [7.14, 4.93, 7.63], [7.11, 2.56, 1.93], [6.36, 5.47, 2.2], [9.55, 9.35, 9.34], [1.58, 2.74, 6.55], [8.84, 8.69, 3.35], [0.72, 6.59, 10.42], [9.05, 6.66, 5.66], [3.55, 10.14, 2.99], [2.79, 3.2, 0.46], [3.79, 1.01, 5.69], [7.3, 10.11, 0.88], [6.65, 2.02, 6.11], [10.35, 2.9, 1.85], [0.85, 0.83, 4.32]], "Ca": [[10.06, 4.54, 8.12], [0.54, 10.29, 1.24], [1.27, 8.22, 3.75], [7.79, 1.96, 9.35], [3.43, 9.3, 10.09], [4.03, 7.17, 2.64], [1.52, 8.67, 7.42], [4.24, 3.02, 8.17], [4.35, 3.41, 3.98]], "N": [[8.81, 5.18, 4.49], [6.5, 3.8, 3.02], [8.02, 8.23, 4.95], [8.18, 0.84, 5.65], [3.42, 1.6, 9.99], [8.02, 5.87, 1.4], [3.61, 7.33, 8.93], [5.38, 1.48, 4.91], [5.0, 9.15, 3.92], [3.39, 4.59, 9.74], [5.8, 10.17, 10.13], [7.4, 0.8, 2.56], [4.02, 10.14, 7.05], [2.58, 0.32, 4.36], [5.98, 6.19, 3.83], [8.35, 6.3, 7.26], [1.07, 2.23, 0.68], [10.14, 2.26, 3.65], [10.09, 10.02, 3.58], [6.63, 3.87, 6.22], [5.91, 6.07, 8.46]], "O": [[2.41, 5.89, 3.91], [6.19, 1.49, 7.77], [9.49, 9.71, 7.51], [2.65, 7.93, 5.59], [5.23, 7.61, 6.1], [8.82, 0.1, 10.43], [7.89, 4.21, 9.11], [4.63, 0.83, 2.19], [9.41, 2.32, 7.94], [6.15, 2.47, 0.47], [6.84, 9.09, 7.53], [7.82, 8.7, 1.85], [1.89, 6.46, 1.28], [0.7, 1.25, 6.07], [1.6, 2.8, 8.26], [0.22, 4.58, 2.68], [5.21, 6.19, 1.09], [0.37, 6.98, 5.68], [0.99, 10.2, 9.32], [10.26, 8.13, 0.2], [8.7, 3.08, 1.16], [8.1, 8.09, 9.59], [9.84, 7.34, 2.78], [0.85, 4.18, 5.79], [3.22, 2.64, 6.06], [10.18, 5.15, 10.4], [1.0, 6.51, 8.65], [2.64, 9.13, 1.9], [2.99, 3.82, 2.13], [3.11, 5.61, 6.89]]}}, "density": {"method": "The volume that VASP's r²SCAN+rVV10 gave after the learned potential's quench.", "known_error": "It was 4% from the measured density (root mean square) in 45 oxide glasses and dense films.", "g_per_cm3": 3.03}, "thermal_conductivity": {"method": "Calculated by the harmonic theory of Allen and Feldman, in r²SCAN+rVV10 without spin, by our plane-wave PAW DFT code. That relaxed the cell's atoms again at its volume, to 0.003 eV/Å, and found its force constants by perturbation theory, at 500 eV and Γ. They were interpolated to 4×4×4 wavevectors, with the long-ranged forces of the Born charges. A mode's diffusivity sums its couplings to the others by the heat flux, and we gave that sum's delta function a Gaussian's standard deviation of 1.5 meV, which is four spacings of the lower half of the modes. The modes have Bose–Einstein statistics, and the structure is frozen at every temperature. Anharmonicity, the long free paths of sound waves, any electrons' heat and a film's interfaces are left out.", "known_error": "It usually reads low, and it failed its check on films. For about 55 bulk oxide glasses at room temperature, it gave a median 0.8 of the measured value, and 0.65 to 1.1 for eight in ten. About a quarter of those were measured as diffusivities, which we multiplied by our own heat capacities. For 19 oxide and nitride films the median was 0.8 too, but that range was 0.5 to 1.6, and it predicted the changes between one laboratory's films no better than assuming none. In–Zn and In–Ga–Zn oxides read 0.45 to 0.75, and no oxide of Hf or Zr could be checked. Other temperatures are nearly unchecked, and the cold values can be much lower still, as Si₃N₄'s was at 100 K.", "at_300_k_w_per_m_k": 1.24, "along_x_y_and_z_at_300_k_w_per_m_k": [1.17, 1.17, 1.38], "by_temperature_w_per_m_k": {"100 K": 0.506, "150 K": 0.782, "200 K": 0.985, "250 K": 1.13, "300 K": 1.24, "400 K": 1.38, "500 K": 1.45, "600 K": 1.5}}, "dielectric_response": {"method": "Perturbation theory in r²SCAN+rVV10 by our DFT code, on a shifted 2×2×2 mesh, with the ions' part from the harmonic modes at Γ. One soft mode can dominate that part in a cell.", "known_error": "These weren't themselves checked against measurements. In 356 oxide cells both constants were a median 2% above those of a method in VASP, whose static constant erred by about 25% against measured oxides. That one was 1.6 to 1.8 times too high for five of nine films with much La or Zr, and only 0.4 to 0.6 of the four highest measured constants, those of Nb₂O₅, SrTa₂O₆, LaLuO₃ and a bismuth borate.", "electronic_dielectric_constant": 3.53, "static_dielectric_constant": 11.2, "mean_born_charges_e": {"Al": 2.55, "Ca": 2.4, "N": -2.35, "O": -2.04}}, "run_times": ["r²SCAN+rVV10 relaxation, perturbation theory with a field and Allen–Feldman sums in our DFT code (95 atoms): 340 s on 16 vCPUs (AMD EPYC)."]}